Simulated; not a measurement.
{"formula": "Na4CeSc3Se8", "space_group": "R-3m", "property": "magnetic ground state among collinear orders", "method": {"name": "r²SCAN", "program": "dft", "known_error": "On compounds of Ce, Yb and the actinides in our tests, it told rightly whether a magnet has a net moment or is an antiferromagnet in 29 of 41, and gave moments to 30 of 43 that have no magnetic order. Its competing phases and elements may have used any of our builds. Put on one zero, their energies agreed within 0.13 meV per atom in nine of ten, but about one magnetic run in fifty ended in another state."}, "notes": ["The moments are spins alone, and a site's is that within a sphere whose radius is about 0.4 of its atom's shortest bond.", "r²SCAN leaves the 4f electron of trivalent Ce at the Fermi level, which can make an insulator a metal. A partly filled 4f shell has several states in r²SCAN, and a calculation can end in one that is up to 0.1 eV per atom above the lowest.", "Beside the open 4f shell of trivalent Ce, Eu or Yb, the gap in r²SCAN usually opens at the 4f levels, and was 4 to 8 times too narrow in our tests on five oxides.", "The moment on Ce is the spin alone, without the orbital moment, which opposes the spin and is usually larger."], "caution": "Some of these results are doubtful; see the notes after them.", "values": {"magnetic_order": "ferromagnetic", "kind_of_order_is_decided_in_this_method": false, "net_moment_μB_per_formula_unit": 1.0, "magnetisation_T": 0.03, "site_moments_μB": {"Ce": 0.99}, "list_of_orders": [{"order": "spins opposed in 2/3 of the Ce–Ce pairs at 8.06 Å and 1/3 at 8.32 Å", "energy_meV_per_magnetic_atom": -0.2}, {"order": "spins opposed in none of the Ce–Ce pairs at 8.06 Å and all at 8.32 Å", "energy_meV_per_magnetic_atom": -0.1}, {"order": "spins opposed in 2/3 of the Ce–Ce pairs at 8.06 Å and 2/3 at 8.32 Å", "energy_meV_per_magnetic_atom": 0.0}, {"order": "parallel spins", "energy_meV_per_magnetic_atom": 0}]}, "structure": {"cell": {"a": 8.064, "c": 20.686}, "sites": [["Na", "3a", 0, 0, 0], ["Na", "9e", 0.5, 0, 0], ["Ce", "3b", 0, 0, 0.5], ["Sc", "9d", 0.5, 0, 0.5], ["Se", "6c", 0, 0, 0.2392], ["Se", "18h", 0.1573, 0.8427, 0.0914]], "relaxed_in": "r²SCAN", "starting_structure": "a calculated one from the Alexandria database"}, "ground_state": {"method": "r²SCAN", "program": "dft", "energy_above_hull_meV_per_atom": 25}, "notes_on_the_results": {"notes": ["By their coarse meshes of k-points, the list's energies can be several meV off.", "The magnetic order is undecided, since the lowest states are too close to rank with confidence. One of them has opposed spins and no net moment, and the values are for another. The spins lie 8.1 Å or more apart and hardly couple, so they would be paramagnetic at all but the lowest temperatures.", "No state is clearly lower than this one, of those found from five collinear starts. The list's distances and energies, per Ce, are from rougher runs with fewer k-points, on the structure relaxed from parallel spins. With the full k-points, and relaxed only where that promised a gain, the best other state lies 0.2 meV per Ce lower. That is so slight that parallel spins are shown by convention. The list leaves out the state without moments, which lies at +374."]}}